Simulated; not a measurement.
{"series": "Loss of SiMe3 from MMe(SiMe3) as a radical, in the gas", "what_changes": "the central atom, M", "about": "These values are gathered from the members' own records, and the series may have further members that aren't given here. A pair of members is compared in the methods that have both. The methods disagree on it if two put it in opposite orders, each by more than any stated margin, and it's otherwise too close to tell if one is within that margin. Signs are counted likewise. A percentage is null where the mean size is within the margin. Agreement between methods doesn't show that they're right.", "quantities": [{"quantity": "the reaction's enthalpy at 298 K, in kJ/mol", "methods_and_checks": ["Single points, in Gaussian bases, on PBE0-D3(BJ) structures, with shared vibrational and spin–orbit terms. CCSD(T) is in a triple-zeta basis, with MP2's correction to quadruple zeta. A member may never have been made. The check that follows covers only the members that are marked as within it. On 36 measured main-group bond enthalpies (nearly all to H, halogens or alkyls, and none of them to Ga or In), ωB97M-V is off by a mean of 10 kJ/mol (3.1%), and passes the marks that were set beforehand."], "members": [{"member": "ZnMe(SiMe3)", "note": "It's within the check.", "ωB97M-V": 285.9, "PBE0-D3(BJ)": 267.6, "r²SCAN-D4": 262.1, "ωB97M(2)": 286.4, "CCSD(T)": 291.8}, {"member": "SeMe(SiMe3)", "note": "It's within the check.", "ωB97M-V": 330.8, "PBE0-D3(BJ)": 321.9, "r²SCAN-D4": 314.7, "ωB97M(2)": 336.7, "CCSD(T)": 332.5}, {"member": "TeMe(SiMe3)", "note": "It's within the check. TeMe has a degenerate ground state, whose spin–orbit lowering (about 22 kJ/mol to first order) is treated only roughly, and may be missed in part or wholly. Every method shares that error.", "ωB97M-V": 276.4, "PBE0-D3(BJ)": 271.1, "r²SCAN-D4": 260.2, "ωB97M(2)": 282.9, "CCSD(T)": 278.5}], "agreement": {"margin": 4.0, "all methods": {"on_each_member's_sign": {"agree": 3, "disagree": 0}, "on_each_pair's_order": {"agree": 2, "disagree": 0, "too_close_to_tell": 1}}, "PBE0-D3(BJ) against ωB97M-V": {"on_each_member's_sign": {"agree": 3, "disagree": 0}, "on_each_pair's_order": {"agree": 2, "disagree": 0, "too_close_to_tell": 1}, "mean_difference": -10.8, "mean_absolute_difference_as_percent_of_the_mean_size": 3.6, "mean_absolute_difference_in_changes_between_members_as_percent_of_their_mean_size": 23.9}, "r²SCAN-D4 against ωB97M-V": {"on_each_member's_sign": {"agree": 3, "disagree": 0}, "on_each_pair's_order": {"agree": 2, "disagree": 0, "too_close_to_tell": 1}, "mean_difference": -18.7, "mean_absolute_difference_as_percent_of_the_mean_size": 6.3, "mean_absolute_difference_in_changes_between_members_as_percent_of_their_mean_size": 14.2}, "ωB97M(2) against ωB97M-V": {"on_each_member's_sign": {"agree": 3, "disagree": 0}, "on_each_pair's_order": {"agree": 2, "disagree": 0, "too_close_to_tell": 1}, "mean_difference": 4.3, "mean_absolute_difference_as_percent_of_the_mean_size": 1.4, "mean_absolute_difference_in_changes_between_members_as_percent_of_their_mean_size": 11.0}, "CCSD(T) against ωB97M-V": {"on_each_member's_sign": {"agree": 3, "disagree": 0}, "on_each_pair's_order": {"agree": 3, "disagree": 0}, "mean_difference": 3.23, "mean_absolute_difference_as_percent_of_the_mean_size": 1.1, "mean_absolute_difference_in_changes_between_members_as_percent_of_their_mean_size": 7.7}}}, {"quantity": "the length of the bond that breaks, in Å", "methods_and_checks": ["Relaxed in PBE0-D3(BJ), in the DFT code. On 33 measured gas-phase bond lengths, PBE0-D3(BJ) is off by a mean of 0.009 Å (0.5%), and passes the marks that were set beforehand."], "members": [{"member": "ZnMe(SiMe3)", "PBE0-D3(BJ)": 2.372}, {"member": "SeMe(SiMe3)", "PBE0-D3(BJ)": 2.287}, {"member": "TeMe(SiMe3)", "PBE0-D3(BJ)": 2.508}]}]}